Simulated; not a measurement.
{"material": "amorphous SiO₂/largely crystalline HfO₂ with an oxide layer of 50% B and 50% Lu", "family": "dipole layers between amorphous silica and largely crystalline hafnia", "design": {"dopant": "B", "codopant": "Lu", "share": 50}, "added_cations_1e14_per_cm2": {"B": 3.63, "Lu": 3.63}, "method": "Learned potentials made this structure. NEP89 quenched the two films, and PET-MAD relaxed them, and then, with every mass set to 25 u, melted the middle of the stack at 5000 K, held it at 3200 K for 4.5 ps, cooled it to 1400 K in 9 ps and then to 100 K, and relaxed it. r²SCAN at 500 eV (PAW, Γ point, dipole correction) then relaxed it for up to 12 steps, towards 0.12 eV/Å. Atoms tagged 0 stayed where the potentials put them, and those tagged 2 moved as one body. The undoped stacks' and crystalline oxides' values were calculated beforehand in the DFT code, with the same PAW files. A threshold shift is the vacuum step of a blank, which is the same stack with a layer of HfO₂, less this stack's.", "check_against_measurements": "This method missed its check: for six elements, differences between mean shifts were 0.32 V off, where 0.25 was allowed and predicting no change gives 0.44. That supports a large change's direction, and not its size. The other quantities are unchecked. No measured shift was compared for B. No measured shift was compared for Lu.", "limits": "There is no silicon channel, gate metal or fixed charge, and the layer was put at the interface by hand. The potentials have no explicit long-range electrostatics. PET-MAD's energies favour large dipoles more than r²SCAN's do, so it probably exaggerates differences between layers. The slab's free faces can set its gap. The melt's height is fixed by an assumed volume for each oxide, which the added thickness mostly repeats.", "note": "This is one small glass. Its step scatters from glass to glass by 0.6 to 1.2 V, depending on the layer, so only the mean of many is a prediction. A state's shares are as the DFT code divides it among the atoms, and another division would give other shares.", "zero_of_the_shifts": "The blank only adds HfO₂ to HfO₂, which should shift nothing, yet its vacuum step lies 0.26 ± 0.05 V from that of the stack with no layer, for an unknown cause. So the zero of these shifts is unsure by about that much, and those from the blank were mostly more negative than the measured ones. This layer's mean shift is negative from the blank and positive from the stack with no layer, so the calculation doesn't show which way it moves a threshold.", "threshold_shift_of_all_cells_V": {"mean": -0.141, "standard_error": 0.079, "cells": 125, "mean_from_the_stack_with_no_layer": 0.133}, "r2SCAN": {"vacuum_step_hafnia_less_silica_eV": -1.86, "slab_gap_eV": 3.89, "highest_filled_state_shares": {"O": 0.94, "Si": 0.0, "Hf": 0.03, "Lu": 0.01, "B": 0.01}, "lowest_empty_state_shares": {"O": 0.39, "Si": 0.0, "Hf": 0.6, "Lu": 0.0, "B": 0.01}, "threshold_shift_V": 0.894, "largest_force_left_eV_per_angstrom": 0.5, "dopants": {"B": {"effective_coordination_number": 2.84, "oxygen_bond_angstrom": 1.372, "share_of_its_oxygens_on_Si": 0.25, "share_of_its_oxygens_on_Hf": 0.67}, "Lu": {"effective_coordination_number": 4.07, "oxygen_bond_angstrom": 2.132, "share_of_its_oxygens_on_Si": 0.59, "share_of_its_oxygens_on_Hf": 0.47}}, "Si_O_Si_bridges": 41, "oxygens_on_one_Si": 14, "O_O_bonds": 0}, "HSE06_on_that_structure": {"vacuum_step_hafnia_less_silica_eV": -1.988, "slab_gap_eV": 4.931}, "structure_from_the_learned_potentials": {"cell_angstrom": [10.5, 10.5, 29.0], "elements": "O Si Si Si O O O Si O O O O O O O Si O O Si Si O O Si O O Si O O Si O Si O Si O Si O O O Si O O O O O Si Si O O O Si O O O O Si O O Si O O O O O Si O Si O Si Si Si O O O O Hf O O O Hf Hf O Hf O Hf Hf O O Hf O O O O Hf O O O O Hf Hf O O O Hf O O Hf O O O O Hf O Hf Hf O O Hf Hf Hf O O O O O O O O O Hf O O Hf Hf Hf Hf O O O O Hf O O O O O O O O Lu O O O O Lu B Lu O B B O B O O Lu", "tags": "00010101100101010011101101110001011110000001000010010101011110101100010112121211111222221212111212222222112122211212121121221211112122121122211111111111111111111111", "positions_angstrom": [[7.743, 0.365, 5.634], [9.655, 6.299, 8.253], [7.18, 1.645, 6.51], [8.539, 5.936, 10.986], [1.966, 5.513, 5.837], [2.815, 3.911, 9.819], [10.245, 7.582, 7.468], [1.7, 8.93, 10.301], [2.283, 1.318, 10.902], [6.762, 8.245, 5.44], [7.498, 1.3, 8.088], [0.504, 10.015, 10.578], [8.402, 5.485, 7.603], [7.034, 9.119, 13.326], [0.429, 5.288, 8.175], [0.716, 8.974, 16.243], [3.124, 0.401, 6.861], [3.268, 7.054, 7.599], [0.314, 4.338, 14.134], [3.35, 4.292, 11.304], [2.606, 5.63, 11.737], [9.973, 4.476, 5.883], [5.625, 5.994, 10.884], [6.506, 6.503, 14.068], [5.882, 6.712, 7.428], [1.531, 6.668, 12.261], [8.332, 6.985, 12.223], [7.268, 10.205, 10.183], [1.796, 0.036, 7.731], [5.55, 1.588, 6.31], [4.544, 6.226, 8.185], [1.075, 7.487, 10.882], [3.195, 3.532, 8.277], [9.271, 6.675, 9.76], [9.525, 3.04, 11.866], [5.786, 9.788, 15.359], [8.154, 2.456, 12.455], [1.057, 1.199, 8.625], [6.973, 10.341, 8.636], [4.412, 6.795, 5.301], [4.245, 4.676, 7.803], [9.366, 8.758, 5.449], [4.045, 2.17, 8.386], [4.93, 4.641, 11.419], [7.913, 9.271, 6.029], [8.308, 4.665, 6.206], [7.144, 5.593, 5.402], [2.264, 9.379, 8.776], [0.147, 3.047, 13.119], [2.872, 6.86, 6.021], [5.365, 10.351, 8.278], [4.657, 6.541, 9.727], [7.734, 9.245, 7.678], [3.075, 3.16, 12.409], [6.051, 6.814, 5.816], [10.188, 2.088, 10.734], [7.751, 3.126, 6.18], [6.928, 7.516, 12.924], [0.518, 5.238, 17.726], [0.647, 5.748, 13.347], [9.375, 4.593, 11.392], [1.903, 3.441, 7.265], [7.086, 5.482, 10.438], [0.908, 4.65, 6.742], [2.224, 7.834, 13.15], [3.329, 1.556, 12.121], [0.64, 10.018, 6.76], [0.274, 8.526, 6.269], [4.538, 0.976, 7.428], [0.85, 1.079, 10.231], [1.712, 7.989, 5.631], [5.439, 6.476, 17.851], [6.205, 0.569, 20.041], [2.192, 5.852, 21.878], [2.39, 0.63, 18.189], [10.165, 2.356, 21.671], [5.779, 7.314, 11.792], [2.193, 9.352, 21.881], [4.735, 2.606, 19.556], [1.97, 3.922, 17.202], [0.842, 2.152, 17.779], [10.315, 5.802, 19.558], [3.372, 9.162, 18.371], [3.659, 9.351, 23.278], [6.323, 0.608, 22.176], [7.438, 2.359, 21.879], [4.91, 5.857, 21.694], [6.323, 7.606, 22.177], [0.996, 0.604, 19.975], [4.954, 0.605, 23.651], [3.233, 5.338, 16.879], [7.769, 4.108, 23.695], [10.184, 9.487, 19.487], [1.412, 3.682, 15.229], [10.192, 7.768, 16.19], [7.436, 9.357, 21.882], [4.848, 1.293, 11.739], [3.658, 2.35, 23.278], [8.915, 2.356, 23.259], [10.208, 7.606, 23.626], [7.767, 0.609, 23.694], [10.164, 5.855, 21.671], [3.658, 5.851, 23.276], [4.91, 9.356, 21.695], [0.733, 9.739, 17.761], [5.844, 5.928, 15.825], [2.51, 7.6, 23.695], [8.126, 1.314, 16.57], [2.511, 4.101, 23.694], [4.954, 7.602, 23.652], [1.079, 0.601, 22.159], [8.627, 3.506, 19.118], [3.518, 7.165, 17.614], [1.079, 4.101, 22.156], [8.991, 0.764, 19.503], [2.51, 0.6, 23.699], [10.25, 2.337, 19.495], [8.915, 5.855, 23.259], [3.861, 9.345, 15.225], [0.452, 10.124, 15.158], [10.209, 4.103, 23.627], [6.178, 7.836, 20.11], [10.206, 0.606, 23.627], [4.954, 4.104, 23.653], [3.348, 2.621, 18.019], [4.911, 2.358, 21.696], [3.741, 0.789, 19.69], [3.608, 6.747, 19.715], [4.908, 9.513, 19.642], [4.469, 7.53, 15.821], [2.193, 2.35, 21.881], [7.099, 7.586, 18.332], [1.078, 7.602, 22.157], [8.914, 9.355, 23.259], [7.472, 0.477, 18.183], [7.438, 5.856, 21.88], [8.657, 6.28, 18.679], [0.787, 4.055, 20.053], [7.769, 7.606, 23.693], [6.323, 4.107, 22.177], [10.164, 9.356, 21.671], [8.554, 9.073, 18.455], [0.573, 7.617, 19.928], [6.429, 3.992, 20.063], [6.528, 2.467, 18.4], [3.866, 4.381, 20.057], [9.418, 4.428, 14.963], [6.926, 0.828, 14.023], [6.812, 0.822, 11.86], [2.91, 0.516, 16.213], [6.103, 9.435, 17.988], [7.463, 6.892, 16.43], [2.219, 8.315, 16.188], [1.454, 1.364, 14.839], [4.073, 5.674, 20.363], [7.708, 2.619, 14.996], [6.389, 4.05, 15.675], [3.156, 8.681, 12.541], [7.266, 3.36, 19.185], [3.022, 9.101, 11.251], [6.581, 10.051, 14.317], [4.17, 9.084, 13.316], [2.786, 0.814, 13.453], [9.329, 6.003, 16.467]]}, "structure_after_r2SCAN": {"cell_angstrom": [10.5, 10.5, 29.0], "elements": "O Si Si Si O O O Si O O O O O O O Si O O Si Si O O Si O O Si O O Si O Si O Si O Si O O O Si O O O O O Si Si O O O Si O O O O Si O O Si O O O O O Si O Si O Si Si Si O O O O Hf O O O Hf Hf O Hf O Hf Hf O O Hf O O O O Hf O O O O Hf Hf O O O Hf O O Hf O O O O Hf O Hf Hf O O Hf Hf Hf O O O O O O O O O Hf O O Hf Hf Hf Hf O O O O Hf O O O O O O O O Lu O O O O Lu B Lu O B B O B O O Lu", "tags": "00010101100101010011101101110001011110000001000010010101011110101100010112121211111222221212111212222222112122211212121121221211112122121122211111111111111111111111", "positions_angstrom": [[7.743, 0.365, 5.634], [9.655, 6.299, 8.253], [7.18, 1.645, 6.51], [8.505, 6.165, 11.008], [1.966, 5.513, 5.837], [2.91, 3.911, 9.841], [10.245, 7.582, 7.468], [1.784, 9.057, 10.345], [2.617, 1.328, 10.772], [6.762, 8.245, 5.44], [7.498, 1.3, 8.088], [0.681, 10.221, 10.734], [8.402, 5.485, 7.603], [7.109, 9.507, 13.217], [0.429, 5.288, 8.175], [0.841, 9.739, 16.09], [3.124, 0.401, 6.861], [3.268, 7.054, 7.599], [0.323, 4.783, 14.162], [3.261, 4.365, 11.35], [2.068, 5.378, 11.678], [9.973, 4.476, 5.883], [5.576, 6.192, 10.974], [6.409, 6.976, 14.021], [5.882, 6.712, 7.428], [1.518, 6.772, 12.222], [8.302, 7.277, 12.187], [7.333, 10.2, 10.165], [1.796, 0.036, 7.731], [5.55, 1.588, 6.31], [4.544, 6.226, 8.185], [1.075, 7.67, 10.922], [3.195, 3.532, 8.277], [9.184, 6.801, 9.697], [9.743, 3.378, 11.766], [5.866, 10.544, 15.122], [8.325, 2.762, 12.077], [1.057, 1.199, 8.625], [6.973, 10.341, 8.636], [4.412, 6.795, 5.301], [4.245, 4.676, 7.803], [9.366, 8.758, 5.449], [4.045, 2.17, 8.386], [4.712, 5.028, 11.705], [7.913, 9.271, 6.029], [8.308, 4.665, 6.206], [7.144, 5.593, 5.402], [2.264, 9.379, 8.776], [0.174, 3.459, 13.181], [2.872, 6.86, 6.021], [5.365, 10.351, 8.278], [4.64, 6.55, 9.724], [7.734, 9.245, 7.678], [3.112, 3.154, 12.432], [6.051, 6.814, 5.816], [10.641, 2.43, 10.791], [7.751, 3.126, 6.18], [6.898, 7.903, 12.834], [0.919, 6.108, 17.566], [0.513, 6.227, 13.433], [9.526, 4.943, 11.379], [1.903, 3.441, 7.265], [7.036, 5.585, 10.638], [0.908, 4.65, 6.742], [2.658, 7.614, 13.006], [3.594, 1.601, 12.038], [0.64, 10.018, 6.76], [0.274, 8.526, 6.269], [4.538, 0.976, 7.428], [1.093, 1.231, 10.249], [1.712, 7.989, 5.631], [5.577, 7.178, 17.819], [6.421, 1.271, 19.921], [2.419, 6.617, 21.738], [2.607, 1.391, 18.016], [10.392, 3.122, 21.531], [5.793, 7.63, 11.663], [2.42, 10.118, 21.741], [4.962, 3.365, 19.416], [2.246, 4.651, 17.024], [1.083, 2.955, 17.681], [10.614, 6.594, 19.403], [3.55, 9.888, 18.215], [3.885, 10.116, 23.138], [6.55, 1.374, 22.036], [7.665, 3.125, 21.739], [5.137, 6.623, 21.554], [6.55, 8.372, 22.037], [1.233, 1.363, 19.835], [5.18, 1.37, 23.511], [3.607, 5.993, 16.606], [7.996, 4.874, 23.555], [10.41, 10.246, 19.35], [1.593, 4.281, 15.11], [10.245, 8.586, 16.08], [7.662, 10.123, 21.741], [5.141, 1.527, 11.736], [3.885, 3.116, 23.138], [9.142, 3.122, 23.119], [10.434, 8.372, 23.486], [7.994, 1.375, 23.554], [10.39, 6.621, 21.531], [3.884, 6.617, 23.136], [5.137, 10.122, 21.555], [0.923, 10.511, 17.6], [5.841, 6.431, 15.827], [2.737, 8.366, 23.555], [8.306, 1.962, 16.53], [2.737, 4.867, 23.554], [5.18, 8.368, 23.512], [1.305, 1.367, 22.019], [8.856, 4.248, 18.957], [3.64, 7.895, 17.482], [1.305, 4.867, 22.016], [9.229, 1.504, 19.408], [2.737, 1.366, 23.559], [10.477, 3.095, 19.365], [9.142, 6.621, 23.119], [3.978, 10.006, 15.018], [0.631, 10.888, 14.987], [10.436, 4.868, 23.487], [6.424, 8.566, 19.977], [10.433, 1.372, 23.487], [5.18, 4.87, 23.512], [3.599, 3.385, 17.877], [5.138, 3.124, 21.555], [3.992, 1.529, 19.496], [3.806, 7.534, 19.615], [5.1, 10.212, 19.49], [4.694, 8.315, 15.858], [2.42, 3.116, 21.74], [7.278, 8.262, 18.17], [1.304, 8.368, 22.016], [9.141, 10.121, 23.119], [7.681, 1.142, 18.149], [7.664, 6.622, 21.74], [8.954, 7.037, 18.521], [1.009, 4.82, 19.916], [7.995, 8.371, 23.553], [6.55, 4.872, 22.037], [10.39, 10.122, 21.531], [8.75, 9.777, 18.403], [0.839, 8.401, 19.803], [6.676, 4.763, 19.925], [6.754, 3.18, 18.312], [4.109, 5.158, 19.913], [9.489, 4.846, 15.072], [7.493, 1.201, 13.91], [7.123, 1.017, 11.748], [3.082, 1.28, 16.048], [6.302, 10.122, 17.85], [7.581, 7.355, 16.335], [2.322, 9.011, 16.001], [1.755, 2.007, 14.51], [4.313, 6.452, 20.229], [7.834, 3.171, 14.957], [6.453, 4.57, 15.622], [3.42, 8.65, 12.466], [7.501, 4.098, 19.051], [3.161, 9.142, 11.21], [6.831, 10.55, 14.195], [4.335, 9.203, 13.273], [3.091, 0.867, 13.407], [9.535, 6.715, 16.333]]}, "run_times": ["melt and quench of 2 cells with the learned potential PET-MAD, 64 runs (164 atoms): 3,859 to 5,714 s each on 4 vCPUs (AMD EPYC, Intel Xeon).", "r²SCAN relaxation, 127 runs (164 atoms): 118 to 786 s each on 16 vCPUs (AMD EPYC, Intel Xeon).", "HSE06 single point, 4 runs (164 atoms): 453 to 815 s each on 16 vCPUs (AMD EPYC, Intel Xeon)."]}